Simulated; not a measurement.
{"formula": "GaBO3", "space_group": "Pnma", "property": "spin–orbit splittings at the band edges", "method": {"name": "r²SCAN with spin–orbit coupling", "program": "dft", "known_error": "In our tests on 11 semiconductors with no atom heavier than tellurium, r²SCAN's split-off energies were typically 5% under the measured ones (in Carrier and Wei, arXiv:cond-mat/0403409), while its gaps are usually too narrow, and its spin splittings have had only one test against measurement (Sakano et al., arXiv:1205.3005)."}, "notes": ["The bands, and so the gap, were made self-consistent with spin–orbit coupling, with no atom moved.", "The crystal has an inversion, which with time reversal keeps every level twofold, so no band's spins are split.", "Coordinates of k are in the reciprocal axes of the conventional cell.", "The remaining notes are on the crystal's structure and ground state.", "The gap in r²SCAN is typically 20 to 30% too narrow, by our tests."], "values": {"r²SCAN_gap_without_the_coupling_eV": 4.52, "r²SCAN_gap_with_the_coupling_eV": 4.52, "valence_top_at": "near k = (0, 0, 0.29)", "conduction_bottom_at": "Γ", "valence_spin_splitting_meV": 0, "valence_spin_splitting_coefficient_α_eV_Å": 0, "conduction_spin_splitting_meV": 0, "conduction_spin_splitting_coefficient_α_eV_Å": 0}, "structure": {"cell": {"a": 5.533, "b": 7.349, "c": 4.351}, "sites": [["Ga", "4a", 0, 0, 0], ["B", "4c", 0.1288, 0.25, 0.4978], ["O", "4c", 0.0358, 0.25, 0.2072], ["O", "8d", 0.1855, 0.0898, 0.6486]], "relaxed_in": "r²SCAN", "starting_structure": "a calculated one from the Open Quantum Materials Database"}, "ground_state": {"method": "r²SCAN", "program": "dft", "energy_above_hull_meV_per_atom": 54, "magnetic_order": "none"}, "notes_on_the_results": {"notes": ["Without the coupling, neither edge is a threefold level that lies clear of the other bands, so no split-off energy is given.", "The remaining notes are on the crystal's structure and ground state.", "The crystal lies 54 meV per atom above another structure of this formula, a measured one (COD 1520321) in space group R-3c."]}, "run_times": {"this_property": ["r²SCAN+SOC single point with band energies (20 atoms, 48 k-points, with a search for the band edges over many further k-points): 10 s on 16 vCPUs (AMD EPYC)."]}}